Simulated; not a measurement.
{"material": "amorphous Al₀.₉Ti₀.₁O₁.₅₅ on monolayer WS₂", "family": "amorphous insulators on monolayer channels", "design": {"channel": "WS2", "host": "Al", "guest": "Ti", "share": 0.1, "nitrogen": 0}, "what": "one periodic stack of amorphous Al₀.₉Ti₀.₁O₁.₅₅ and monolayer WS₂, with two interfaces", "formula": "Al46Ti5W12H8O83S24", "method": "A stack is periodic, with one perfect trigonal prismatic sheet of 12 formula units between the two faces of a film of the insulator. The film was melted and quenched alone by the learned potential PET-MAD, with every mass set to 25 u, and four hydrogens on each face, which extra anions balance (two H₂O in an oxide). Restraints kept it within 21 Å, the anions apart, and each hydrogen on an anion near its face. That potential, with D3's dispersion, laid the sheet on the film and set the stack's height. Then r²SCAN+rVV10 relaxed its atoms for up to about eight steps at Γ, and r²SCAN at one other k-point lined up the sheet and the film's middle by the potentials at their atoms. The insulator's edges are medians over 6 cells of the glass alone, which PET-MAD quenched and r²SCAN relaxed. They are from PBE0 with 1/ε∞ of exact exchange, in one snapshot of PET-MAD's zero-point and 300 K vibrations. The sheet is cut from the 2H crystal, as r²SCAN+rVV10 relaxes that. Its edges are the free sheet's in HSE06, each moved as spin–orbit coupling moves r²SCAN's. The code is our DFT code, but for the crystal, the spin–orbit shifts and the glass's ε∞, which are VASP's.", "check_against_measurements": {"summary": "This method failed its check, against 20 barriers for holes by photoemission on MoS₂ and WS₂ of one or more layers. A change of insulator was 1.31 eV off (root mean square), where 0.5 was allowed and predicting no change gives 1.28. The values were 1.0 eV off, and the worst, one each of TiO₂ and ZnO, 2.5 eV. Three changes of channel on silica were 0.95 eV off, against 0.57. Six conduction edges by internal photoemission were from 0.4 eV too low to 1.4 eV too high. These figures are from before hydrogen was tethered to the anions in the melt. The channel's gap, which the barrier for electrons subtracts, is unchecked, as are the density, the permittivity and the bonds.", "properties": {}}, "caveats": ["The barriers rest on the dipoles of the film's faces, which the potential and the assumed amount of hydrogen set, and the standard errors leave that out. The potential feels no long-range field, and nothing keeps a film unpolarised. So a stack's barriers are for the film's middle, between faces whose own can differ by 2 eV. An insulator that is grown on a sheet may meet it quite differently, and its screening of the sheet's gap isn't included.", "A stack has a gap if r²SCAN gives it over 0.3 eV at its one k-point. The others are averaged in, and the mean is unsound if they are the majority.", "By our own rule, a cell is partly crystallised if its cations' strongest Bragg peak is over half a perfect crystal's. Glassy ones have 0.15 to 0.4 of it, and some lie between.", "The hybrid's gaps of these glasses can miss those of real films by about 2 eV either way. Silica's is 9.9 eV against a measured 8.9 (Afanas'ev and Stesmans, 2000).", "The quick quench leaves defects in some films, such as molecules of water, or silicon with under four anions."], "against_photoemission": "This very pair wasn't compared. In the check's Al₂O₃ on monolayer WS₂, the barrier for holes is 0.32 eV above one group's measured value. This design may miss by another amount.", "this_stack": {"electron_barrier_ev": 1.238, "hole_barrier_ev": 3.649, "r2scan_gap_at_one_k_point_ev": 1.208}, "mean_of_all_stacks": {"electron_barrier_ev": 1.7, "hole_barrier_ev": 3.183, "percent_with_a_gap": 100.0}, "partly_crystallised": false, "strongest_bragg_peak_of_the_cations": 0.16, "closest_pair_across_without_hydrogen": {"atoms": "S–O", "angstrom": 2.73}, "hydrogens_on_no_anion": 0, "oxygens_with_two_or_more_hydrogens": 0, "quench_ps": 14.4, "structure_from_learned_potential": {"lattice_angstrom": [[10.97, 0.0, 0.0], [-5.485, 9.5, 0.0], [0.0, 0.0, 24.355]], "sites_fractional": [["W", 0.1819, 0.6868, 0.055], ["S", 0.8479, 0.3533, 0.9908], ["S", 0.8483, 0.3538, 0.1193], ["W", 0.3489, 0.0201, 0.0551], ["S", 0.0148, 0.6873, 0.9913], ["S", 0.015, 0.6865, 0.1191], ["W", 0.1823, 0.1872, 0.0547], ["S", 0.8501, 0.8538, 0.9933], ["S", 0.8491, 0.8549, 0.1201], ["W", 0.348, 0.5196, 0.0554], ["S", 0.0141, 0.1855, 0.991], ["S", 0.0159, 0.1874, 0.1194], ["W", 0.5143, 0.8525, 0.056], ["S", 0.182, 0.5201, 0.9909], ["S", 0.1806, 0.5203, 0.1188], ["W", 0.5146, 0.3527, 0.055], ["S", 0.1815, 0.0188, 0.9908], ["S", 0.1833, 0.0224, 0.1186], ["W", 0.6818, 0.6867, 0.0566], ["S", 0.3487, 0.3541, 0.9908], ["S", 0.3484, 0.3534, 0.1193], ["W", 0.8485, 0.0204, 0.0559], ["S", 0.516, 0.6868, 0.9918], ["S", 0.514, 0.6857, 0.1202], ["W", 0.6813, 0.1864, 0.0552], ["S", 0.3492, 0.8532, 0.9913], ["S", 0.3469, 0.8533, 0.1198], ["W", 0.8478, 0.5196, 0.0554], ["S", 0.5149, 0.1861, 0.9907], ["S", 0.5149, 0.1867, 0.1194], ["W", 0.016, 0.8541, 0.0561], ["S", 0.682, 0.5214, 0.9914], ["S", 0.6813, 0.5189, 0.1196], ["W", 0.0145, 0.353, 0.055], ["S", 0.6809, 0.0182, 0.9915], ["S", 0.6815, 0.0203, 0.1197], ["O", 0.1775, 0.1877, 0.4221], ["Al", 0.0228, 0.8174, 0.3756], ["O", 0.5366, 0.2692, 0.5014], ["O", 0.2021, 0.54, 0.8325], ["O", 0.1245, 0.0154, 0.6849], ["Ti", 0.1762, 0.3724, 0.7949], ["O", 0.9658, 0.0176, 0.5243], ["O", 0.8007, 0.6454, 0.6209], ["Al", 0.3362, 0.7308, 0.8347], ["O", 0.612, 0.6993, 0.2975], ["Al", 0.1133, 0.8764, 0.6435], ["O", 0.0392, 0.2056, 0.3466], ["O", 0.7604, 0.079, 0.8595], ["Ti", 0.8514, 0.14, 0.7832], ["O", 0.9837, 0.6456, 0.398], ["Al", 0.7523, 0.8131, 0.7389], ["Al", 0.2765, 0.0964, 0.418], ["Al", 0.3119, 0.0655, 0.7124], ["O", 0.5803, 0.7376, 0.7079], ["O", 0.2901, 0.8052, 0.5616], ["O", 0.9273, 0.7687, 0.3133], ["O", 0.0383, 0.9067, 0.8525], ["O", 0.9429, 0.9031, 0.4151], ["O", 0.5366, 0.4456, 0.5771], ["Al", 0.399, 0.6669, 0.7195], ["O", 0.02, 0.134, 0.6168], ["O", 0.0237, 0.4731, 0.6239], ["O", 0.502, 0.7856, 0.8571], ["O", 0.492, 0.7312, 0.4847], ["O", 0.7081, 0.9355, 0.5742], ["Al", 0.617, 0.7433, 0.4333], ["Al", 0.8907, 0.5557, 0.6398], ["Al", 0.8811, 0.3276, 0.5942], ["O", 0.199, 0.4622, 0.429], ["O", 0.789, 0.4173, 0.5833], ["Al", 0.1991, 0.8182, 0.5036], ["O", 0.5613, 0.2092, 0.285], ["O", 0.1388, 0.9451, 0.5796], ["Al", 0.1126, 0.0842, 0.5689], ["O", 0.4073, 0.4604, 0.4891], ["Al", 0.8919, 0.1514, 0.3024], ["O", 0.8268, 0.7154, 0.7533], ["O", 0.3385, 0.4247, 0.3334], ["Al", 0.7602, 0.6794, 0.2779], ["O", 0.5234, 0.0617, 0.389], ["O", 0.5205, 0.1775, 0.6993], ["O", 0.0248, 0.1853, 0.7434], ["Al", 0.2063, 0.7578, 0.7197], ["Al", 0.3096, 0.5815, 0.4833], ["Al", 0.5155, 0.5335, 0.3323], ["Al", 0.6388, 0.1175, 0.6754], ["O", 0.7363, 0.7743, 0.4894], ["O", 0.1554, 0.9412, 0.231], ["Al", 0.206, 0.5243, 0.6185], ["Al", 0.396, 0.9226, 0.6108], ["O", 0.4429, 0.2617, 0.4105], ["Al", 0.5204, 0.4292, 0.449], ["O", 0.3475, 0.1145, 0.8451], ["Ti", 0.7022, 0.3668, 0.3119], ["O", 0.5714, 0.6935, 0.6041], ["O", 0.5397, 0.9359, 0.654], ["O", 0.3483, 0.7595, 0.7624], ["Al", 0.6175, 0.7751, 0.5386], ["O", 0.0203, 0.7742, 0.4952], ["Al", 0.0999, 0.5596, 0.4149], ["Al", 0.3969, 0.2669, 0.8089], ["O", 0.7694, 0.8105, 0.8812], ["O", 0.2156, 0.5093, 0.2439], ["Ti", 0.0554, 0.4927, 0.2751], ["Al", 0.0115, 0.7831, 0.2468], ["Al", 0.9244, 0.8582, 0.4878], ["O", 0.6955, 0.1702, 0.4621], ["Al", 0.6096, 0.3597, 0.7232], ["Al", 0.001, 0.0736, 0.6855], ["O", 0.2353, 0.7956, 0.8637], ["O", 0.5206, 0.9097, 0.2895], ["O", 0.9776, 0.3278, 0.8126], ["Al", 0.8897, 0.6031, 0.7542], ["O", 0.9201, 0.2483, 0.5388], ["O", 0.4656, 0.0938, 0.5881], ["Al", 0.6485, 0.8585, 0.6448], ["O", 0.8641, 0.5125, 0.8227], ["O", 0.8755, 0.1199, 0.4328], ["Al", 0.659, 0.4158, 0.5416], ["Al", 0.9986, 0.0827, 0.4026], ["O", 0.3278, 0.2317, 0.7359], ["O", 0.2875, 0.9158, 0.6676], ["Al", 0.878, 0.2583, 0.4708], ["Al", 0.5522, 0.0645, 0.317], ["O", 0.7113, 0.3721, 0.3907], ["O", 0.2822, 0.6599, 0.6679], ["Al", 0.6792, 0.8875, 0.8535], ["O", 0.0632, 0.6253, 0.7626], ["O", 0.2616, 0.5128, 0.5514], ["Al", 0.8735, 0.0845, 0.571], ["O", 0.0939, 0.5061, 0.3446], ["O", 0.3162, 0.4825, 0.7406], ["Al", 0.0267, 0.509, 0.8181], ["O", 0.2191, 0.686, 0.4631], ["O", 0.5713, 0.5798, 0.402], ["O", 0.5427, 0.4582, 0.6861], ["Al", 0.5756, 0.2155, 0.4309], ["O", 0.7108, 0.5104, 0.4778], ["O", 0.2948, 0.0146, 0.4814], ["Al", 0.3848, 0.1338, 0.5369], ["O", 0.749, 0.1526, 0.3376], ["Al", 0.6936, 0.0614, 0.4046], ["O", 0.9419, 0.4342, 0.4538], ["O", 0.795, 0.463, 0.7044], ["O", 0.734, 0.1482, 0.7391], ["Al", 0.3551, 0.4074, 0.5598], ["O", 0.821, 0.9749, 0.2902], ["O", 0.0392, 0.7083, 0.6713], ["O", 0.2902, 0.4086, 0.6342], ["O", 0.9611, 0.282, 0.2501], ["O", 0.8213, 0.9313, 0.6804], ["O", 0.2317, 0.9221, 0.7614], ["O", 0.1039, 0.6841, 0.2502], ["O", 0.6488, 0.8808, 0.388], ["O", 0.5743, 0.3669, 0.7925], ["O", 0.7848, 0.1746, 0.6306], ["O", 0.7672, 0.9367, 0.7878], ["O", 0.8452, 0.702, 0.2167], ["O", 0.6443, 0.4989, 0.302], ["Ti", 0.2082, 0.9345, 0.8372], ["Al", 0.3597, 0.3812, 0.6951], ["O", 0.2815, 0.2188, 0.5531], ["O", 0.862, 0.4457, 0.2756], ["Al", 0.8392, 0.5114, 0.4329], ["O", 0.2748, 0.3216, 0.8327], ["O", 0.1928, 0.9563, 0.3737], ["Al", 0.2011, 0.342, 0.3796], ["Al", 0.647, 0.8715, 0.3103], ["Al", 0.6234, 0.5724, 0.6289], ["H", 0.2717, 0.4882, 0.2691], ["H", 0.0253, 0.275, 0.2248], ["H", 0.2034, 0.7431, 0.2429], ["H", 0.1591, 0.0301, 0.2327], ["H", 0.9384, 0.8646, 0.8632], ["H", 0.7664, 0.4447, 0.8314], ["H", 0.7211, 0.7293, 0.9042], ["H", 0.7629, 0.1342, 0.8906]]}, "structure_after_r2scan": {"lattice_angstrom": [[10.97, 0.0, 0.0], [-5.485, 9.5, 0.0], [0.0, 0.0, 24.355]], "sites_fractional": [["W", 0.2179, 0.7708, 0.0533], ["S", 0.8844, 0.4369, 0.9893], ["S", 0.8847, 0.4377, 0.1186], ["W", 0.3841, 0.1032, 0.0536], ["S", 0.0505, 0.7709, 0.9893], ["S", 0.0509, 0.7699, 0.1178], ["W", 0.2179, 0.2703, 0.0533], ["S", 0.8851, 0.9383, 0.9903], ["S", 0.8844, 0.9364, 0.1193], ["W", 0.3843, 0.6037, 0.0536], ["S", 0.05, 0.2698, 0.9894], ["S", 0.0525, 0.2711, 0.1182], ["W", 0.5504, 0.9367, 0.0544], ["S", 0.2177, 0.6038, 0.989], ["S", 0.2182, 0.6048, 0.1178], ["W", 0.5494, 0.4357, 0.0528], ["S", 0.2173, 0.1028, 0.9891], ["S", 0.2184, 0.1048, 0.118], ["W", 0.718, 0.7705, 0.0543], ["S", 0.3834, 0.4371, 0.9885], ["S", 0.3842, 0.4368, 0.1178], ["W", 0.8847, 0.1035, 0.0547], ["S", 0.5522, 0.7714, 0.9899], ["S", 0.5506, 0.7696, 0.1187], ["W", 0.7177, 0.271, 0.0541], ["S", 0.385, 0.937, 0.9892], ["S", 0.3834, 0.9367, 0.1185], ["W", 0.8839, 0.6034, 0.0538], ["S", 0.5509, 0.2691, 0.9889], ["S", 0.5502, 0.2705, 0.1181], ["W", 0.0511, 0.9375, 0.0543], ["S", 0.7172, 0.6033, 0.9895], ["S", 0.7146, 0.6004, 0.1172], ["W", 0.0512, 0.4375, 0.0538], ["S", 0.7179, 0.1039, 0.9905], ["S", 0.7173, 0.104, 0.1188], ["O", 0.1693, 0.1686, 0.422], ["Al", 0.0152, 0.7997, 0.3756], ["O", 0.5287, 0.2429, 0.5027], ["O", 0.1915, 0.5138, 0.8336], ["O", 0.1137, 0.9899, 0.6861], ["Ti", 0.1658, 0.3455, 0.7966], ["O", 0.9556, 0.9963, 0.5251], ["O", 0.7877, 0.6215, 0.6224], ["Al", 0.3285, 0.7042, 0.8355], ["O", 0.6017, 0.685, 0.2966], ["Al", 0.1019, 0.851, 0.6443], ["O", 0.0307, 0.187, 0.3468], ["O", 0.753, 0.0459, 0.8619], ["Ti", 0.8412, 0.1108, 0.7853], ["O", 0.9753, 0.6277, 0.3981], ["Al", 0.7408, 0.7841, 0.7388], ["Al", 0.2685, 0.0777, 0.4183], ["Al", 0.2996, 0.0382, 0.7137], ["O", 0.5682, 0.71, 0.7078], ["O", 0.2778, 0.7829, 0.5622], ["O", 0.921, 0.7552, 0.3135], ["O", 0.0366, 0.8958, 0.8527], ["O", 0.9353, 0.8844, 0.4156], ["O", 0.5256, 0.4233, 0.5764], ["Al", 0.3868, 0.6394, 0.7202], ["O", 0.0088, 0.1098, 0.6181], ["O", 0.0127, 0.449, 0.624], ["O", 0.4954, 0.7532, 0.8553], ["O", 0.4815, 0.7103, 0.4845], ["O", 0.6982, 0.9119, 0.575], ["Al", 0.6079, 0.7268, 0.4328], ["Al", 0.8781, 0.5319, 0.6404], ["Al", 0.8688, 0.3044, 0.5947], ["O", 0.1892, 0.4427, 0.4281], ["O", 0.7783, 0.3957, 0.5832], ["Al", 0.1885, 0.7967, 0.5039], ["O", 0.5537, 0.1968, 0.2859], ["O", 0.1263, 0.9218, 0.5809], ["Al", 0.102, 0.0617, 0.5699], ["O", 0.3964, 0.4395, 0.4885], ["Al", 0.8851, 0.1341, 0.3017], ["O", 0.8149, 0.6863, 0.7537], ["O", 0.331, 0.4063, 0.3331], ["Al", 0.7552, 0.6726, 0.2772], ["O", 0.5159, 0.046, 0.3888], ["O", 0.5103, 0.1512, 0.7014], ["O", 0.0121, 0.1563, 0.7448], ["Al", 0.1947, 0.7299, 0.7202], ["Al", 0.2992, 0.5602, 0.483], ["Al", 0.5073, 0.5192, 0.3305], ["Al", 0.6291, 0.0921, 0.6774], ["O", 0.7263, 0.7548, 0.4891], ["O", 0.1448, 0.9454, 0.2315], ["Al", 0.1947, 0.4995, 0.6186], ["Al", 0.3849, 0.8994, 0.6115], ["O", 0.4348, 0.2442, 0.4116], ["Al", 0.5111, 0.4143, 0.4472], ["O", 0.3445, 0.0902, 0.8442], ["Ti", 0.6951, 0.3563, 0.311], ["O", 0.5588, 0.6695, 0.6039], ["O", 0.5291, 0.9118, 0.6545], ["O", 0.337, 0.7323, 0.7631], ["Al", 0.6065, 0.7529, 0.5385], ["O", 0.0096, 0.753, 0.4959], ["Al", 0.0911, 0.5414, 0.4142], ["Al", 0.3877, 0.2432, 0.8095], ["O", 0.7673, 0.7814, 0.8816], ["O", 0.2032, 0.4942, 0.24], ["Ti", 0.0469, 0.4819, 0.2738], ["Al", 0.0085, 0.7807, 0.2461], ["Al", 0.9145, 0.838, 0.4881], ["O", 0.6899, 0.1545, 0.4614], ["Al", 0.5977, 0.3349, 0.7234], ["Al", 0.9889, 0.0465, 0.6866], ["O", 0.2305, 0.7732, 0.8643], ["O", 0.5107, 0.8961, 0.2891], ["O", 0.9681, 0.3002, 0.8142], ["Al", 0.8785, 0.5746, 0.755], ["O", 0.9086, 0.2256, 0.5394], ["O", 0.4509, 0.0706, 0.5901], ["Al", 0.6369, 0.8332, 0.6452], ["O", 0.8547, 0.4854, 0.8235], ["O", 0.8672, 0.1, 0.433], ["Al", 0.6476, 0.3928, 0.541], ["Al", 0.9904, 0.0639, 0.4026], ["O", 0.3165, 0.2057, 0.7365], ["O", 0.2757, 0.8889, 0.6686], ["Al", 0.8718, 0.2396, 0.4709], ["Al", 0.5475, 0.0523, 0.3169], ["O", 0.7032, 0.356, 0.3898], ["O", 0.2701, 0.6334, 0.6688], ["Al", 0.6737, 0.8557, 0.8545], ["O", 0.0515, 0.5955, 0.7627], ["O", 0.2508, 0.49, 0.5512], ["Al", 0.8624, 0.0624, 0.5723], ["O", 0.0871, 0.4934, 0.3432], ["O", 0.303, 0.4545, 0.7414], ["Al", 0.0161, 0.4809, 0.8188], ["O", 0.2096, 0.6658, 0.4632], ["O", 0.5625, 0.5642, 0.4008], ["O", 0.5289, 0.4302, 0.6855], ["Al", 0.5685, 0.1988, 0.4312], ["O", 0.6979, 0.4879, 0.4771], ["O", 0.284, 0.9928, 0.4815], ["Al", 0.3754, 0.1112, 0.5373], ["O", 0.7418, 0.1343, 0.3374], ["Al", 0.6857, 0.0444, 0.4044], ["O", 0.9333, 0.4152, 0.4533], ["O", 0.7831, 0.4361, 0.7047], ["O", 0.7249, 0.1197, 0.7406], ["Al", 0.3444, 0.3848, 0.559], ["O", 0.8105, 0.9569, 0.2895], ["O", 0.0272, 0.6826, 0.6721], ["O", 0.2797, 0.3854, 0.6343], ["O", 0.9528, 0.2679, 0.251], ["O", 0.8092, 0.904, 0.6807], ["O", 0.2195, 0.8938, 0.7623], ["O", 0.0955, 0.6754, 0.2492], ["O", 0.6387, 0.8638, 0.3877], ["O", 0.5637, 0.3467, 0.7923], ["O", 0.7734, 0.1511, 0.6313], ["O", 0.7588, 0.9073, 0.7884], ["O", 0.8427, 0.7022, 0.2162], ["O", 0.6399, 0.4894, 0.3009], ["Ti", 0.2027, 0.9115, 0.8379], ["Al", 0.3461, 0.3538, 0.6953], ["O", 0.2708, 0.196, 0.5531], ["O", 0.8544, 0.4335, 0.2745], ["Al", 0.8305, 0.4929, 0.4329], ["O", 0.2653, 0.2956, 0.8344], ["O", 0.1847, 0.9403, 0.3724], ["Al", 0.1933, 0.3226, 0.3791], ["Al", 0.6361, 0.8564, 0.3095], ["Al", 0.61, 0.5478, 0.6291], ["H", 0.2598, 0.4712, 0.2641], ["H", 0.0165, 0.2636, 0.2245], ["H", 0.1955, 0.733, 0.2423], ["H", 0.1937, 0.0133, 0.2597], ["H", 0.9364, 0.8438, 0.8642], ["H", 0.7584, 0.422, 0.8349], ["H", 0.7261, 0.7048, 0.9073], ["H", 0.7559, 0.0996, 0.8937]]}, "definitions": "The barrier for holes is the channel's valence edge less the insulator's, and that for electrons is the insulator's conduction edge less the channel's. By our own rule, the glass's valence edge passes over one filled level for every 20 anions, which in oxides usually puts it 0.2 to 0.7 eV under the highest, and with nitrogen can put it further. Its conduction edge passes over up to as many empty levels that are spread over fewer than ten atoms.", "run_times": ["r²SCAN and HSE06 on the channel in our DFT code, 2 runs (3 to 12 atoms): 22 to 28 s each on 16 vCPUs (AMD EPYC, Intel Xeon).", "melt, quench and vibrations of the glass with PET-MAD, 6 runs (125 atoms): 1,057 to 2,979 s each on 4 vCPUs (AMD EPYC, Intel Xeon).", "r²SCAN relaxation of the glass in our DFT code, 6 runs (125 atoms): 115 to 722 s each on 16 vCPUs (AMD EPYC, Intel Xeon).", "levels of the glass in our DFT code, once with HSE06 and twice with dielectric-dependent PBE0, 6 runs (125 atoms): 191 to 329 s each on 16 vCPUs (AMD EPYC).", "melt and quench of the film with PET-MAD, 16 runs (142 atoms): 2,288 to 2,883 s each on 4 vCPUs (AMD EPYC).", "relaxation of the sheet on the film with PET-MAD and D3, 16 runs (178 atoms): 428 to 734 s each on 4 vCPUs (AMD EPYC).", "r²SCAN+rVV10 relaxation of the stack in our DFT code, 16 runs (178 atoms): 55 to 167 s each on 16 vCPUs (AMD EPYC, Intel Xeon)."]}